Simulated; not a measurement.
{"formula": "ScMo2O6", "space_group": "P2_1", "property": "electric field gradients and quadrupole couplings", "method": {"name": "r²SCAN+U (U = 2.7 eV on Mo)", "program": "dft", "known_error": "In our tests on 74 crystals, none a known magnet or with a U, 83 quadrupole couplings lay typically 10% from the measured ones, but small ones can be far off, and in four salts with nearly degenerate d orbitals Fe's Mössbauer splittings were mostly 1.6 to 3 times too large."}, "notes": ["The gradients are for atoms at rest. Vzz is the tensor's principal value of largest size. A coupling is the size of eQVzz/h, for the isotope's tabulated quadrupole moment Q (Stone, IAEA, INDC(NDS)-0833, 2021). A site's number counts its element's sites in the structure's order.", "The gradients are those of the magnetic state, whose order, uneven filling of the orbitals or slight distortion can give a site a gradient or an asymmetry that the structure's symmetry forbids. Where it makes a site's atoms differ, the largest is given. An NQR line leaves out the hyperfine field of that order, which would split it.", "The remaining notes are on the crystal's structure and ground state.", "The gap in r²SCAN+U may be too narrow, but a U on Mo or W can also open a gap in a crystal that is really a metal.", "r²SCAN+U can choose the wrong magnetic order, or give one to a crystal that really has none.", "With a U, an order of the d orbitals can distort a crystal far more than it really does."], "caution": "Some of these results are doubtful; see the notes after them.", "structure": {"cell": {"a": 5.673, "b": 4.685, "c": 7.884, "beta": 92.06}, "sites": [["Sc", "2a", 0.2471, 0, 0.4994], ["Mo", "2a", 0.0832, 0.512, 0.8347], ["Mo", "2a", 0.425, 0.5086, 0.1751], ["O", "2a", 0.0547, 0.6817, 0.6106], ["O", "2a", 0.1237, 0.3132, 0.0638], ["O", "2a", 0.2161, 0.7904, 0.2497], ["O", "2a", 0.2885, 0.201, 0.7392], ["O", "2a", 0.3945, 0.7162, 0.9367], ["O", "2a", 0.4472, 0.3162, 0.3897]], "relaxed_in": "r²SCAN+U (U = 2.7 eV on Mo)", "starting_structure": "a calculated one from the Open Quantum Materials Database"}, "values": {"sites": {"Sc": {"Vzz_1e21_V_per_m2": 5.09, "asymmetry": 0.26, "Vzz_axis": "at 88° to its shortest bond (to O)", "isotope": "45Sc", "quadrupole_coupling_size_MHz": 27.1, "highest_NQR_line_MHz": 5.76}, "Mo1": {"Vzz_1e21_V_per_m2": -6.28, "asymmetry": 0.8, "isotope": "95Mo", "quadrupole_coupling_size_MHz": 3.34, "highest_NQR_line_MHz": 0.914}, "Mo2": {"Vzz_1e21_V_per_m2": -3.53, "asymmetry": 0.26, "isotope": "95Mo", "quadrupole_coupling_size_MHz": 1.88, "highest_NQR_line_MHz": 0.556}, "O1": {"Vzz_1e21_V_per_m2": -3.04, "asymmetry": 0.62, "isotope": "17O", "quadrupole_coupling_size_MHz": 1.88, "highest_NQR_line_MHz": 0.531}, "O2": {"Vzz_1e21_V_per_m2": -3.2, "asymmetry": 0.54, "isotope": "17O", "quadrupole_coupling_size_MHz": 1.98, "highest_NQR_line_MHz": 0.566}, "O3": {"Vzz_1e21_V_per_m2": 2.71, "asymmetry": 0.66, "isotope": "17O", "quadrupole_coupling_size_MHz": 1.68, "highest_NQR_line_MHz": 0.469}, "O4": {"Vzz_1e21_V_per_m2": 4.01, "asymmetry": 0.16, "isotope": "17O", "quadrupole_coupling_size_MHz": 2.48, "highest_NQR_line_MHz": 0.741}, "O5": {"Vzz_1e21_V_per_m2": -3.28, "asymmetry": 0.72, "isotope": "17O", "quadrupole_coupling_size_MHz": 2.03, "highest_NQR_line_MHz": 0.562}, "O6": {"Vzz_1e21_V_per_m2": 3.37, "asymmetry": 0.89, "isotope": "17O", "quadrupole_coupling_size_MHz": 2.08, "highest_NQR_line_MHz": 0.561}}}, "ground_state": {"method": "r²SCAN+U", "program": "dft", "energy_above_hull_meV_per_atom": 33, "magnetic_order": "antiferromagnetic"}, "notes_on_the_results": {"notes": ["Where the asymmetry is near 1, Vzz's sign and axis say little.", "The remaining notes are on the crystal's structure and ground state.", "The crystal's relaxation began in space group P2_1/c with 18 atoms in the primitive cell, and didn't keep that symmetry.", "The electrons with a U may settle in several states, and this is the lowest that a search found in this cell.", "A U works against bonds between atoms of Mo or W, and favours moments in their place: in our tests with r²SCAN, it removed the pairs of MoO₂'s measured structure, and took the real La₂Mo₂O₇ from 9 to 67 meV per atom above the hull. Here such atoms have moments and lie near enough to bond, so those moments, the structure and any gap may be false, and the crystal may seem more stable than it is."]}, "run_times": {"this_property": ["r²SCAN+U single point with electric field gradients (36 atoms, 100 k-points, spin-polarised): 80 s on 16 vCPUs (AMD EPYC)."]}}